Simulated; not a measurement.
{"formula": "Ni2Cu5Ga", "space_group": "Pbam", "property": "plasma frequency and Fermi velocity", "method": {"name": "r²SCAN", "program": "The DFT code and BoltzTraP2 26.3.1", "known_error": "In our tests on 28 metals, its plasma frequencies missed the measured ones by 13% in the median and were mostly too high, most of all in the magnets Fe and FeSn, at 1.7 and 2.6 times the measured."}, "notes": ["BoltzTraP2 interpolated the bands from 3500 irreducible k-points. The sums over the Fermi surface are at 300 K, without spin–orbit coupling. The plasma frequency is Drude's, unscreened. All electrons are taken to have one mean free path λ, which isn't calculated. Correlations that make electrons heavier are left out."], "structure": {"cell": {"a": 5.078, "b": 10.144, "c": 3.542}, "sites": [["Ni", "4g", 0.2314, 0.3793, 0], ["Cu", "2b", 0, 0, 0.5], ["Cu", "4g", 0.2292, 0.13, 0], ["Cu", "4h", 0.022, 0.7515, 0.5], ["Ga", "2d", 0, 0.5, 0.5]], "relaxed_in": "r²SCAN", "starting_structure": "a calculated one from the Alexandria database"}, "values": {"plasma_frequency_eV": 4.74, "rms_fermi_velocity_1e5_m_per_s": 6.07, "resistivity_times_mean_free_path_1e-16_ohm_m2": 14.6, "lowest_plasma_frequency_eV": 4.42, "highest_plasma_frequency_eV": 5.08, "resistivity_times_mean_free_path_along_best_axis_1e-16_ohm_m2": 12.9, "resistivity_times_mean_free_path_along_worst_axis_1e-16_ohm_m2": 15.8}, "ground_state": {"method": "r²SCAN", "program": "dft", "energy_above_hull_meV_per_atom": 32, "magnetic_order": "none"}, "notes_on_the_results": {"notes": ["The plasma frequency is 5.08 eV along c, 4.68 along b and 4.42 along a, with a root mean square of 4.74. On their own k-mesh, these sums have 0.27 states per eV and atom at the Fermi level.", "The resistivity times λ is 12.9 × 10⁻¹⁶ Ω m² along c, 15.4 along b and 15.8 along a, with a harmonic mean of 14.6."]}, "run_times": {"this_property": ["r²SCAN single point with band energies, 17 runs (16 atoms, 240 k-points): from 24 s (bands at 88 k-points) to 81 s (bands at 500 k-points) on 16 vCPUs, summing to 15 min.", "BoltzTraP2, band interpolation and Boltzmann transport, 4 runs (16 atoms, 7 bands): from 5 s (88 irreducible k-points) to 12 s (1,285 irreducible k-points) on 4 vCPUs (AMD EPYC), summing to 30 s.", "BoltzTraP2, band interpolation and Boltzmann transport (16 atoms, 7 bands, 3,500 irreducible k-points): 41 s on 32 vCPUs (AMD EPYC).", "Together these used 4.4 vCPU-hours."]}}